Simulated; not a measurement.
{"formula": "MgMnV(PO4)2F2", "space_group": "P1", "property": "orbital make-up of the electronic states", "method": {"name": "r²SCAN+U (U = 1.7 eV on Mn and 1 eV on V), with Löwdin's projections of the states", "program": "our DFT code", "known_error": "In our tests on eleven compounds of Cr to Ni, VASP's U, which acts on other orbitals than our DFT code's, gave the d states 1 to 9 points more of the valence edge, in one made the lowest empty state another band's, and moved the d states' centre up by up to 0.4 eV and the anion's p down by up to 0.6 in the five where those were compared, while another choice of orbitals often changes a share by 10 to 60% of itself."}, "notes": ["Our DFT code projects the states on free atoms' orbitals, made orthogonal by Löwdin's method, and our own script averages over energy, so counts and shares are approximate.", "A shell's centre is the mean energy of the middle 80% of its filled states, over all its element's atoms, and its marks are the means around their 10% and 90% points. Its count includes its share of the bonds, so a formally empty shell has one too.", "What a shell has below the lowest energy that is counted, as in the 2s bands of N, O and F, is left out, so its count can be short.", "Energies are from the valence-band top, and states are counted down to −12 eV. A shell may have gaps between its marks, so its centre is a mean and needn't be a level. Weight in a distant band can pull a mark far out, and the centre too.", "The U lowers the filled states of the shell that it acts on and raises the empty ones, so these figures depend on its size.", "The shares of the highest filled and the lowest empty state are means over any states that are degenerate with them. Those within 0.3 eV can differ, since a flatter band nearby can outweigh that state.", "The rest of the states lies in shells that aren't named, such as most elements' outer s, or in no orbital, as between the atoms. Most metals' empty p shells aren't projected on, so their neighbours' counts and shares take in part of that weight.", "The remaining notes are on the crystal's structure and ground state.", "In our tests on oxides, the gap in r²SCAN with a U missed measured ones by 0.5 eV on average, and was about as often too wide as too narrow.", "r²SCAN+U can choose the wrong magnetic order, or give one to a crystal that really has none."], "caution": "The crystal's structure or ground state is in some doubt; see the notes after the results.", "values": {"filled_shells": {"Mn 3d": {"electrons_per_atom": 5.1, "centre_eV": -2.3, "lower_mark_eV": -5.6, "upper_mark_eV": -0.5}, "V 3d": {"electrons_per_atom": 2.8, "centre_eV": -4.4, "lower_mark_eV": -8.0, "upper_mark_eV": -1.0}, "P 3p": {"electrons_per_atom": 1.0, "centre_eV": -6.71, "lower_mark_eV": -7.8, "upper_mark_eV": -3.8}, "O 2p": {"electrons_per_atom": 5.1, "centre_eV": -4.51, "lower_mark_eV": -8.0, "upper_mark_eV": -2.1}, "F 2p": {"electrons_per_atom": 5.6, "centre_eV": -5.47, "lower_mark_eV": -6.9, "upper_mark_eV": -3.7}}, "shares_within_0.3_eV_of_the_valence_band_top_percent": {"Mn 3d": 58, "O 2p": 32, "V 3d": 3, "P 3p": 1, "F 2p": 1, "the rest": 6}, "shares_within_0.3_eV_of_the_conduction_band_bottom_percent": {"V 3d": 75, "O 2p": 18, "F 2p": 3, "P 3p": 1, "Mn 3d": 1, "the rest": 3}, "shares_of_the_highest_filled_state_percent": {"Mn 3d": 57, "O 2p": 36, "V 3d": 1, "the rest": 5}, "shares_of_the_lowest_empty_state_percent": {"V 3d": 77, "O 2p": 14, "F 2p": 6, "P 3p": 1, "Mn 3d": 1, "the rest": 2}}, "structure": {"cell": {"a": 5.265, "b": 5.277, "c": 7.464, "alpha": 105.65, "beta": 109.98, "gamma": 97.18}, "sites": [["Mg", "1a", 0, 0, 0], ["Mn", "1a", 0.411, 0.0818, 0.7997], ["V", "1a", -0.0662, 0.5943, 0.3315], ["P", "1a", 0.3063, 0.6287, 0.0582], ["P", "1a", 0.5715, 0.5413, 0.5961], ["O", "1a", 0.1118, 0.7366, 0.1668], ["O", "1a", 0.2737, 0.4823, 0.4372], ["O", "1a", 0.2501, 0.7733, 0.9007], ["O", "1a", 0.2192, 0.3184, 0.9714], ["O", "1a", 0.6019, 0.3645, 0.7243], ["O", "1a", 0.68, 0.8409, 0.7302], ["O", "1a", 0.6146, 0.7227, 0.1986], ["O", "1a", 0.7584, 0.4771, 0.4705], ["F", "1a", 0.078, -0.0619, 0.5223], ["F", "1a", 0.7995, 0.2394, 0.112]], "relaxed_in": "r²SCAN+U (U = 1.7 eV on Mn and 1 eV on V)", "starting_structure": "a calculated one from the Materials Project"}, "ground_state": {"method": "r²SCAN+U", "program": "our DFT code", "energy_above_hull_meV_per_atom": 61, "magnetic_order": "antiferromagnetic"}, "notes_on_the_results": {"notes": ["The remaining notes are on the crystal's structure and ground state.", "The crystal's relaxation moved far from the starting structure.", "Another structure of this formula, one from the Materials Project in space group P-1, lies 6 meV per atom below the crystal.", "The electrons with a U may settle in several states, and this is the lowest that a search found in this cell."]}, "run_times": {"this_property": ["Our DFT code, r²SCAN+U single point with density of states (30 atoms, 90 k-points, 648-point k-mesh for the density of states, spin-polarised): 4.2 min on 16 vCPUs (AMD EPYC)."]}}